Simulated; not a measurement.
{"formula": "Hf5TaC4", "space_group": "C2/m", "property": "orbital make-up of the electronic states", "method": {"name": "r²SCAN, with Löwdin's projections of the states", "program": "our DFT code", "known_error": "In our tests on 61 crystals, our DFT code and VASP agreed within 0.05 eV on a centre and 1 point on a share nine times in ten, but another choice of orbitals often changes a share by 10 to 60% of itself, and typically moves a centre by 0.1 eV, or by 0.3 for an early metal's d and 0.7 for a metal's p."}, "notes": ["Our DFT code projects the states on free atoms' orbitals, made orthogonal by Löwdin's method, and our own script averages over energy, so counts and shares are approximate.", "A shell's centre is the mean energy of the middle 80% of its filled states, over all its element's atoms, and its marks are the means around their 10% and 90% points. Its count includes its share of the bonds, so a formally empty shell has one too.", "Energies are from the Fermi level, and states are counted down to −17 eV. A shell may have gaps between its marks, so its centre is a mean and needn't be a level. Weight in a distant band can pull a mark far out, and the centre too.", "Densities of states are of both spins, and are converged to about 5%, except beside narrow peaks and in dips. Those at the Fermi level are averaged over about 0.1 eV, so beside a steep edge they take in its tail.", "The rest of the states lies in shells that aren't named, such as most elements' outer s, or in no orbital, as between the atoms. Most metals' empty p shells aren't projected on, so their neighbours' counts and shares take in part of that weight.", "These states are calculated without spin–orbit coupling, which would split Hf 5d and Ta 5d."], "values": {"filled_shells": {"Hf 5d": {"electrons_per_atom": 2.9, "centre_eV": -2.95, "lower_mark_eV": null, "upper_mark_eV": -0.5}, "Ta 5d": {"electrons_per_atom": 3.6, "centre_eV": null, "lower_mark_eV": null, "upper_mark_eV": -1.2}, "C 2p": {"electrons_per_atom": 3.3, "centre_eV": -3.81, "lower_mark_eV": -5.7, "upper_mark_eV": -2.1}}, "states_at_the_fermi_level_per_eV_per_atom": 0.5, "mean_states_per_eV_per_atom_in_ranges_from_the_fermi_level": {"−1.5 to 0 eV": 0.38, "−0.3 to 0 eV": 0.45, "0 to 0.3 eV": 0.49, "0 to 1.5 eV": 0.4}, "shares_at_the_fermi_level_percent": {"Hf 5d": 76, "C 2p": 11, "Ta 5d": 5, "the rest": 8}, "states_at_the_fermi_level_per_eV_per_atom_of_its_element": {"Hf 5d": 0.76, "Ta 5d": 0.27, "C 2p": 0.14}}, "structure": {"cell": {"a": 13.998, "b": 3.261, "c": 6.519, "beta": 104.08}, "sites": [["Hf", "2a", 0, 0, 0], ["Hf", "4i", 0.3352, 0, 0.653], ["Hf", "4i", 0.3346, 0, 0.1784], ["Ta", "2c", 0, 0, 0.5], ["C", "4i", 0.1665, 0, 0.5865], ["C", "4i", 0.4978, 0, 0.2533]], "relaxed_in": "r²SCAN", "starting_structure": "a calculated one from the Alexandria database"}, "ground_state": {"method": "r²SCAN", "program": "our DFT code", "energy_above_hull_meV_per_atom": 102, "magnetic_order": "none"}, "notes_on_the_results": {"notes": ["Part of Ta 5d lies far down, among the s bands, which pull its lower mark down to −9.8 eV, and can pull its centre too, which comes out at −4.12 eV, so neither is given as a value.", "Part of Hf 5d lies far down, among the s bands, which pull its lower mark down to −8.6 eV, so that isn't given as a value.", "Within 1.5 eV of the Fermi level the density of states, per eV and atom and averaged over about 0.1 eV, is highest (0.60) at the lower end of that range. Within 1.5 eV of the Fermi level it is lowest (0.23) at −0.65 eV."]}, "run_times": {"this_property": ["Our DFT code, r²SCAN single point with density of states (10 atoms, 726 k-points, 4,851-point k-mesh for the density of states): 84 s on 16 vCPUs (AMD EPYC)."]}}